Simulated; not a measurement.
{"title": "Cl₂ breaking the Si–Si back bond of (*Si)(*SiH)₂SiCl, on Si(110), with one H on each top Si atom", "sort": "cleavage of a back bond", "process": "chemical etching, by neutral molecules or atoms in a vacuum, with no ions, light or solvent", "equation": "(*Si)(*SiH)₂SiCl + Cl₂(g) → (*SiH)₂SiCl₂ + *SiCl", "notation": "A star marks an atom that is bound to the rest of the solid, a dot a dangling bond, and (g) one molecule or atom in the gas.", "surface": "Si(110), with one H on each top Si atom. On the reacting Si atom, Cl took the place of H.", "molecules": ["Cl₂, chlorine"], "series": [{"series": "A molecule breaks one of a surface atom's bonds (the proton's relay: none; the surface: Si(110), with one H on each top Si atom; the site: 1; the bond: to *Si (a back bond); the atom's end groups: Cl; the atom's bonds to the solid: 3)", "what_changes": "the etchant", "here": "Cl₂"}, {"series": "A molecule breaks one of a surface atom's bonds (the etchant: Cl₂; the proton's relay: none; the surface: Si(110), with one H on each top Si atom; the site: 1; the atom's end groups: Cl; the atom's bonds to the solid: 3; the kind of bond: one to the solid)", "what_changes": "the bond", "here": "to *Si (a back bond)"}, {"series": "A molecule breaks one of a surface atom's bonds (the etchant: Cl₂; the proton's relay: none; the surface: Si(110), with one H on each top Si atom; the site: 1; the bond: to *Si (a back bond); the atom's bonds to the solid: 3)", "what_changes": "the atom's end groups", "here": "Cl"}, {"series": "A molecule breaks one of a surface atom's bonds (the etchant: Cl₂; the proton's relay: none; the atom's end groups: Cl; the atom's bonds to the solid: 3; the kind of bond: one to the solid)", "what_changes": "the surface and its site, and where an atom has unlike bonds the one that breaks", "here": "Si(110), with one H on each top Si atom; site 1; (*Si)(*SiH)₂SiCl; bond to *Si (a back bond)"}, {"series": "A molecule breaks one of a surface atom's bonds (the etchant: Cl₂; the proton's relay: none; the surface: Si(110), with one H on each top Si atom; the site: 1; the atom's end groups at first: Cl; the kind of bond: one to the solid; the earlier steps' gas: HCl)", "what_changes": "the number of earlier steps on that atom, and where an atom has unlike bonds the one that breaks", "here": "0, (*Si)(*SiH)₂SiCl, bond to *Si (a back bond)"}, {"series": "A molecule breaks one of a surface atom's bonds (the etchant: X₂; the proton's relay: none; the surface: Si(110), with one H on each top Si atom; the site: 1; the bond: to *Si (a back bond); the atom's end groups: X; the atom's bonds to the solid: 3)", "what_changes": "the halogen X", "here": "Cl"}], "method": {"slab": "The slab was cut from the bulk crystal, with 5 atomic layers and an H-capped back. The lowest layer and its H are held. For this record DFT relaxed all but the 24 held atoms of the slab's 84 (Si₆₀H₂₃Cl), in a periodic cell of 11.53 by 10.87 Å at 90° (1.25 nm²) that is 25 Å high. The cell's sides and the held atoms' places were set beforehand, with our DFT code, another plane-wave PAW code.", "dft": "Plane-wave PAW DFT in VASP 6.6.1, with a cutoff of 500 eV, a 2×2 mesh of k-points shifted from Γ by 0.5 and 0.5 of a step, Gaussian smearing of 0.01 eV and a dipole correction. Each gas is one molecule in a box, at the same cutoff. The PAW datasets are VASP's Cl_h, H_GW and Si, whose projectors are applied in real space on slabs. Structures were converged on r²SCAN+rVV10's own forces, to 0.03 eV/Å unless a doubt says otherwise, by our optimiser, in which a learned potential only chooses the next point. Each energy is then a single point from a fresh start, with its total moment held at a whole number. Where a closed shell on a slab had orbitals that polarise easily, or a narrow gap, a start with opposed moments was tried too, and a triplet if that won, if the gap was narrow or, in r²SCAN+rVV10, if one atom had filled and empty levels close together. A molecule with a small gap was tried at other total moments. Other methods began from r²SCAN+rVV10's moments, and on a slab kept an open shell's total. The lowest state is given, and that search can miss a lower one. The values in HSE06-D3(BJ), rev-vdW-DF2 and RPBE are such single points on r²SCAN+rVV10's structures, and not those methods' own minima or saddles. RPBE has no dispersion term, so can put a state that dispersion binds, as it does a large adsorbed molecule, far too high. Short launches in RPBE start each run, seed its spins, and print the charges of r²SCAN+rVV10's orbitals, which they then hold still. Their energies and forces, of which VASP can warn, aren't used. HSE06's exact exchange is on VASP's coarser grid (PRECFOCK = Fast), which by an estimate puts about 1% of such cases off by 0.02 to 0.05 eV, or over 10% of a small value.", "search": "Paths were searched with the potential PET-MAD (PET-MAD-S 1.6, learned from r²SCAN without spin), with D3(BJ) added. From 1 choice of reacting atoms it relaxed 80 poses with the bonds half made, tried to climb from 6 of them to saddles, and drove the bonds from 26 other starts, and found 0 paths. A path, or another reaction altogether, may exist. Beside those counts, a second search from 24 new starts, with another learned potential, offered DFT no further path. Paths that begin after some other reaction were refused. That was so for 6 of the first search's tries, so another reaction may come first. Products with no other broken bond were also sought from every side of the bond. A further try sought open lines along which to lead the etchant to the bond, but none looked promising in PET-MAD, so DFT followed none.", "zero_point_terms": "They are harmonic, from the vibrations of 12 atoms at and around the reacting bonds, with all the others held. DFT's are from central differences of 0.03 Å, which soften the turning of an X–H, so that a free H₂'s or HF's reads up to about 200i cm⁻¹. "}, "known_errors": ["Where 17 saddles from the same search were set against experiments, mostly for small molecules on silicon and metals, r²SCAN+rVV10's energy from the gas was off by 0.38 eV on average (70% of their mean size), and too low in 16. Against seven measured activation energies of eliminations from silanes, halodisilanes and germanes in the gas, r²SCAN+rVV10 with zero-point terms was off by 0.18 eV on average (8%), and missed our mark on the changes between like reactions (0.28 eV off, or about 100% of their mean size). On those molecules ωB97M-V (7%) and CCSD(T) (5%) met our marks. The highest step of one atom's removal didn't predict the measured activation energies of eight whole etches of Si and SiO₂, and missed our mark. Three of those, all by halogens or their atoms, had a stage for which no path to a stable product was found, and the other five were off by 0.8 eV on average (about 80%). These checks, and any counts of repeated searches, are from calculations in our DFT code, another code. The quickest 26 of 28 steps that were searched afresh in both codes had the same sort of outcome, though in one a search found only a part of the path. Their r²SCAN+rVV10 barriers and other energies differed by a mean 0.018 eV (under 2%), and by at most 0.05 eV but for two reaction energies (0.13 and 0.28 eV), whose searches probably found different products. The other 2 weren't compared.", "In a random 44 steps with a whole barrier, a harder search from another seed moved that by a mean 0.04 eV (3%), and lowered no highest saddle by over 0.05 eV, but in two it found only a barrier 0.3 or 0.5 eV (5 or 48%) higher. Of eight with a partial or stray path, it lowered one by 1.05 eV (75% of those barriers' mean). Of 11 with no barrier, it gave a saddle in one. ", "Energies are electronic ones, extrapolated to no smearing, with no zero-point, thermal or entropy terms and no spin–orbit coupling. They hold for this slab and coverage, and the slab's size wasn't varied for this case."], "doubts": ["In this step both of the molecule's halves form new bonds. A step in which one atom is taken and the rest escapes as a radical wasn't searched, and may be easier."], "reacting_bonds": {"mechanism_searched": "The reacting Si atom gains Cl, and the Si atom from which it parts gains Cl.", "where_the_product's_search_began": "directly", "bonds_to_form": ["Si49–Cl85", "Si46–Cl86"], "bonds_to_break": ["Cl85–Cl86", "Si49–Si46"]}, "outcome": "No path for this step was found, so the barrier is unknown. The search ended thus: “The search with the potential found no path.” The product is the lowest that a separate search with the potential found, relaxed by DFT.", "values": [{"quantity": "barrier", "definition": "No path was found.", "eV": null}, {"quantity": "reaction energy", "definition": "The energy of the surface after the step less that of the reactants apart. It's negative where the step releases energy.", "eV": {"r²SCAN+rVV10": -2.45, "HSE06-D3(BJ)": -2.33, "rev-vdW-DF2": -2.3, "RPBE": -1.63}, "agreement": "The slab's 3 methods with dispersion agree on the sign, and span 0.15 eV, or 6% of r²SCAN+rVV10's value. RPBE, without dispersion, has the same sign as r²SCAN+rVV10.", "zero_point_term_to_add_eV": {"r²SCAN+rVV10": 0.05}}], "states": {"about": "All of these are r²SCAN+rVV10's, unless a key names another method. An atom's number is its place in the cell, and a bonded neighbour is any atom within about 1.3 times the sum of the covalent radii, which at a saddle can be a mere contact. Energies count from the surface before the step, with any arriving gas far away. Stiff vibrations are the harmonic ones above 1300 cm⁻¹, of the atoms around the reacting bonds alone. A slab's gap and edges are those of the whole thin slab at its k-points, surface states and underside included, so they aren't the material's own. Those points omit Γ, so they can overstate even the slab's gap, and serve only to compare states. Where a molecule has no bound empty level, its LUMO is a state of its box. The dipole is the whole cell's, and is positive where its positive end is on top. Bader's charges are left out where their basins were doubtful, and on a slab with covalent bonds between like atoms, where their signs can mislead. Hirshfeld's are on another scale, and are usually several times smaller. ", "in_order": [{"state": "the surface before the step", "is": "a minimum", "lengths_Å": {"Si49–Si46": 2.35}, "stiff_vibrations_per_cm": [2151, 2153], "bonded_neighbours_Å": {"Si46": "Si49 2.35, Si39 2.35, Si37 2.36, Si28 2.36", "Si49": "Cl84 2.09, Si58 2.34, Si56 2.34, Si46 2.35"}, "hirshfeld_charges_e": {"Si46": 0.0, "Si49": 0.1}, "gap_eV": {"r²SCAN+rVV10": 2.08, "HSE06-D3(BJ)": 2.51}, "band_edges_from_the_vacuum_eV": {"r²SCAN+rVV10": {"highest_filled": -5.47, "lowest_empty": -3.39}, "HSE06-D3(BJ)": {"highest_filled": -5.71, "lowest_empty": -3.2}}, "dipole_e_Å": -0.11}, {"state": "the arriving gas", "is": "a molecule of Cl₂", "lengths_Å": {"Cl85–Cl86": 1.99}, "bonded_neighbours_Å": {"Cl85": "Cl86 1.99", "Cl86": "Cl85 1.99"}, "hirshfeld_charges_e": {"Cl85": 0.0, "Cl86": 0.0}, "homo_lumo_gap_eV": {"r²SCAN+rVV10": 3.5, "HSE06-D3(BJ)": 4.8}}, {"state": "the surface after the step", "is": "a minimum", "energy_eV": -2.45, "lengths_Å": {"Si49–Cl85": 2.08, "Si46–Cl86": 2.09, "Cl85–Cl86": 4.93, "Si49–Si46": 4.77}, "stiff_vibrations_per_cm": [2149, 2150], "bonded_neighbours_Å": {"Si46": "Cl86 2.09, Si39 2.33, Si37 2.33, Si28 2.33", "Si49": "Cl84 2.08, Cl85 2.08, Si58 2.41, Si56 2.41", "Cl85": "Si49 2.08", "Cl86": "Si46 2.09"}, "hirshfeld_charges_e": {"Si46": 0.08, "Si49": 0.19, "Cl85": -0.09, "Cl86": -0.02}, "gap_eV": {"r²SCAN+rVV10": 2.09, "HSE06-D3(BJ)": 2.52}, "band_edges_from_the_vacuum_eV": {"r²SCAN+rVV10": {"highest_filled": -5.78, "lowest_empty": -3.69}, "HSE06-D3(BJ)": {"highest_filled": -6.05, "lowest_empty": -3.52}}, "dipole_e_Å": -0.33}]}, "structures": {"about": "Positions in Å of the reacting groups and the atoms that hold them, with the vacuum along +z. The minima and saddles are r²SCAN+rVV10's. The slab is periodic in its plane, so two bonded atoms may be printed a cell apart.", "the surface before the step": "Si28 5.77 4.08 11.05; Si37 3.84 1.35 12.98; Si39 7.69 1.35 12.98; Si46 5.77 2.71 12.97; Si49 5.77 4.14 14.84; Si56 3.83 5.45 14.86; Si58 7.70 5.45 14.86; Cl84 5.77 3.02 16.60", "the surface after the step": "Si28 5.77 4.11 11.03; Si37 3.78 1.30 12.86; Si39 7.75 1.30 12.86; Si46 5.77 2.50 12.72; Si49 5.77 5.53 16.40; Si56 3.71 5.77 15.16; Si58 7.82 5.77 15.16; Cl84 5.77 3.87 17.64; Cl85 5.77 7.03 17.84; Cl86 5.77 3.26 14.67"}, "run_times": ["r²SCAN+rVV10 relaxation in VASP, with the learned potential PET-MAD choosing the steps (84 atoms): 449 s on 16 vCPUs (AMD EPYC).", "r²SCAN+rVV10 single point in VASP, after a rough start in RPBE, 11 runs (84 to 86 atoms): 220 to 1,931 s each on 32 vCPUs (AMD EPYC, Intel Xeon).", "search for the step's paths with the learned potential PET-MAD and D3(BJ), 2 runs (86 atoms): 2,447 to 4,865 s each on 16 vCPUs (AMD EPYC).", "starts for a second search with the learned potential PET-MAD and D3(BJ), 2 runs (86 atoms): 286 to 437 s each on 8 vCPUs (AMD EPYC).", "searches for saddles and their ends with a learned potential, and not DFT, 2 runs (86 atoms): 35 to 176 s each on one shared H100.", "search for the lowest product with the learned potential PET-MAD and D3(BJ) (86 atoms): 179 s on 16 vCPUs (AMD EPYC).", "r²SCAN+rVV10 relaxation in VASP, with the learned potential PET-MAD choosing the steps, 7 runs (84 to 86 atoms): 242 to 988 s each on 32 vCPUs (AMD EPYC, Intel Xeon).", "r²SCAN+rVV10 relaxation of a molecule in VASP, with the learned potential PET-MAD choosing the steps (2 atoms): 92 s on 8 vCPUs (AMD EPYC).", "r²SCAN+rVV10 single point of a molecule in VASP, after a rough start in RPBE (2 atoms): 130 s on 8 vCPUs (AMD EPYC).", "rev-vdW-DF2 single point of a molecule in VASP, after a rough start in RPBE (2 atoms): 137 s on 8 vCPUs (AMD EPYC).", "RPBE single point of a molecule in VASP, after a rough start in RPBE (2 atoms): 50 s on 8 vCPUs (AMD EPYC).", "HSE06-D3(BJ) single point of a molecule in VASP, after a rough start in RPBE (2 atoms): 31 s on 8 vCPUs (AMD EPYC).", "rev-vdW-DF2 single point in VASP, after a rough start in RPBE, 6 runs (84 to 86 atoms): 177 to 817 s each on 16 vCPUs (AMD EPYC, Intel Xeon).", "RPBE single point in VASP, after a rough start in RPBE, 6 runs (84 to 86 atoms): 163 to 514 s each on 16 vCPUs (AMD EPYC, Intel Xeon).", "HSE06-D3(BJ) single point in VASP, after a rough start in RPBE, 6 runs (84 to 86 atoms): 590 to 3,360 s each on 32 vCPUs (AMD EPYC, Intel Xeon).", "r²SCAN+rVV10 force constants by finite differences in VASP, 6 runs (84 to 86 atoms): 2,943 to 4,525 s each on 32 vCPUs (AMD EPYC, Intel Xeon).", "r²SCAN+rVV10 force constants by finite differences in VASP (2 atoms): 271 s on 8 vCPUs (AMD EPYC).", "single points on a second search's paths with the learned potential PET-MAD and D3(BJ) (86 atoms): 27 s on 4 vCPUs (AMD EPYC).", "r²SCAN+rVV10 search for saddles and their ends in VASP, with the learned potential PET-MAD choosing the steps (86 atoms): 43,814 s on 32 vCPUs (AMD EPYC).", "search for open lines to the bond with the learned potential PET-MAD and D3(BJ) (86 atoms): 502 s on 16 vCPUs (AMD EPYC).", "search for an intact product with the learned potential PET-MAD and D3(BJ) (86 atoms): 236 s on 16 vCPUs (Intel Xeon)."]}